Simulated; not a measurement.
{"formula": "PbRu2O6", "space_group": "P-31m", "property": "refractive index and optical absorption", "method": {"name": "r²SCAN by independent particles, moved to HSE06's gap, without excitons, local fields, phonons or spin–orbit coupling", "program": "dft", "known_error": "We have no test on magnets, and in our tests on 54 other crystals with direct gaps over 1.2 eV, it missed the refractive index measured below the gap by 3% on average."}, "notes": ["In a magnet one shift for all transitions is crude, and those within an ion's own shell, which colour many such crystals, are missing. With Pb, spin–orbit coupling could lower the edge by anything from almost nothing to about 1.2 eV, and no value from this spectrum is corrected for that. If p, d or f levels of Pb form a band edge, spin–orbit coupling mixes them, which can brighten a weak or forbidden transition, though not one that parity forbids.", "Spin–orbit coupling, which is left out, may change the gap and this spectrum.", "The onsets share the error of HSE06's gap. In our one test on a magnet of a 4d or 5d metal HSE06's gap was about 2 eV wider than the measured one, and in 44 magnetic insulators of 3d metals it missed by 0.7 eV on average.", "The remaining notes are on the crystal's structure and ground state.", "The magnetic orders were compared without spin–orbit coupling, which is strong on Ru, and can change which is lowest.", "r²SCAN can choose the wrong magnetic order, or give one to a crystal that really has none."], "caution": "The crystal's structure or ground state is in some doubt; see the notes after the results.", "structure": {"cell": {"a": 5.236, "c": 5.125}, "sites": [["Pb", "1a", 0, 0, 0], ["Ru", "2d", "1/3", "2/3", 0.5], ["O", "6k", 0.3805, 0, 0.2952]], "relaxed_in": "r²SCAN", "starting_structure": "a calculated one from the Open Quantum Materials Database"}, "values": {"refractive_index_at_long_wavelengths": 3.17, "electronic_permittivity": 10.0, "refractive_index_at_589_nm": 4.57, "refractive_index_at_589_nm_by_polarisation": {"across c": 4.99, "along c": 3.6}, "birefringence_at_long_wavelengths": 0.371, "birefringence_at_589_nm": 1.388, "abbe_number": null, "onset_of_direct_absorption_at_1_per_μm_eV": 1.64, "onset_above_band_gap_eV": 0.36, "onset_of_direct_absorption_at_10_per_μm_eV": 1.8, "direct_absorption_at_589_nm_per_μm": 44, "efficiency_of_an_ideal_solar_cell_0.5_μm_thick_by_direct_absorption_percent": 21.8}, "ground_state": {"method": "r²SCAN", "program": "dft", "energy_above_hull_meV_per_atom": 0, "magnetic_order": "antiferromagnetic"}, "notes_on_the_results": {"notes": ["Every transition is moved up by 0.62 eV, which makes the least direct gap 1.61 eV, as in HSE06. The band gap in HSE06 is 1.28 eV, and without phonons nothing is absorbed between the two.", "The transition across r²SCAN's least direct gap is weak: its Kane energy 2|p|²/m is 0.06 eV, as a mean over polarisations (0.10 across c and 0.00 along c). That is summed over the 2 transitions within about 0.03 eV of the lowest. The first transition at that point whose mean Kane energy is 1 eV or more lies 2.51 eV higher.", "The polarisations' onsets lie close together: their spread, from where one reaches 1 per μm to where all do, is 0.06 eV.", "Up to 9 eV, the mean ε₂, smoothed by 0.1 eV, has peaks of 21 at 2.2 eV, 6.3 at 4.2 eV and 8.3 at 7.7 eV.", "Light of 589 nm lies above the direct gap, so the index there is the real part of a complex one, which we haven't tested and which can change fast with the wavelength. The mean index doesn't rise from 656 nm to 486, where it is 4.80 and 1.54, so it has no Abbe number.", "Sunlight (AM1.5G) offers 36.4 mA/cm² above the band gap of 1.28 eV, of which a film 500 nm thick on a mirror, with no reflection at its front, absorbs 24.4 by direct transitions. With only the radiative loss of a perfect absorber with that gap, a film's efficiency would be 21.8%. With so indirect a gap a real film also absorbs with a phonon's help, as silicon does, and could be far more efficient.", "The remaining notes are on the crystal's structure and ground state.", "Without a U, the gap in r²SCAN of a compound with moments on an open d shell can be several times too narrow."]}, "run_times": {"this_property": ["HSE06 single point with band energies (18 atoms, 32 k-points, bands at 5 k-points, spin-polarised): 41 s on 16 vCPUs (Intel Xeon).", "r²SCAN single point with independent-particle optics (18 atoms, 196 k-points, 155 bands, k·p interpolation between the k-points, spin-polarised): 25 s on 16 vCPUs (AMD EPYC).", "r²SCAN single point with independent-particle optics (18 atoms, 196 k-points, 1 k-point for the optics, 44 empty bands, spin-polarised): 22 s on 16 vCPUs (Intel Xeon).", "Together these used 23 vCPU-minutes."]}}